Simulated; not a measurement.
{"formula": "TaN", "space_group": "P-62m", "property": "dilute substitutional solute", "of": {"solute": "Pd"}, "method": {"name": "r²SCAN supercell, relaxed in a fixed cell and corrected for its strain", "program": "dft", "known_error": "In pure non-magnetic metals, plain r²SCAN missed 22 measured heats of solution by 0.13 eV on average and up to 0.5, 32 changes of volume by 0.6 Å³ and up to 3.8, with transition metals' the worst, and 18 bindings with a vacancy by 0.07 eV and up to 0.2, and all three heats at saturation were 0.3 to 0.7 eV too high; no compound was checked."}, "notes": ["One atom of Pd took the place of one of Ta or N in a supercell of 72 atoms that repeats every 10.2 Å, and the atoms were relaxed in the fixed cell. Each of three unlike sites was calculated.", "No site between the atoms was calculated. Each relaxation kept its starting symmetry, so a lower form with less would have been missed. Zero-point motion and the entropy of vibrations are left out.", "An element's sites are numbered in the order in which the structure lists them.", "The values leave out spin–orbit coupling."], "values": {"heat_of_solution_from_its_element_eV": null, "heat_of_solution_at_saturation_eV": null, "change_of_volume_Å3_per_solute_atom": null}, "structure": {"cell": {"a": 5.201, "c": 2.908}, "sites": [["Ta", "1a", 0, 0, 0], ["Ta", "2d", "1/3", "2/3", 0.5], ["N", "3f", 0.3923, 0, 0]], "relaxed_in": "r²SCAN", "starting_structure": "a measured one from the Crystallography Open Database"}, "ground_state": {"method": "r²SCAN", "program": "dft", "energy_above_hull_meV_per_atom": 0, "magnetic_order": "none"}, "notes_on_the_results": {"notes": ["With the Pd on Ta2, a check fails. The electrons or holes that it frees crowd the bands of so small a supercell, which can make its energy far too high. So the numbers below are only as calculated, and none counts as a value.", "Its heat of solution on Ta1 is 2.73 eV, counted from fcc Pd (space group Fm-3m, ferromagnetic in r²SCAN, unlike the real metal; the moments lower it by about 10 meV per atom). That is for the growth of the host that favours the solute most, with a chemical potential, counted from the element at 0 K, of −1.69 eV for Ta, in equilibrium with N₂ gas at 1000 K and 1 bar. It would be 3.54 eV on Ta2 and 5.98 eV on N, in the growth that favours each. At saturation the heat on Ta1 is 2.88 eV, with chemical potentials, counted from the elements at 0 K, of −0.16 eV for Pd and −1.69 eV for Ta, in equilibrium with N₂ gas at 1000 K and 1 bar and solid TaPd₈ from OQMD. The higher that is, the less dissolves.", "Relaxing moves the nearest atoms: 3 N by 0.12 Å outwards on average. By the cell's stress and the host's bulk modulus, each atom of Pd would swell the crystal by 0.9 Å³, or 8% of a mean atom's volume. The Pd has next to no moment."]}, "run_times": {"this_property": ["Choice of a supercell: 3 s on 16 vCPUs (Intel Xeon).", "r²SCAN single point, 3 runs (6 atoms, 2,592 k-points): 24 to 29 s each on 4 vCPUs (AMD EPYC), summing to 80 s.", "r²SCAN single point, 6 runs (72 atoms): from 69 s (3×3×3 k-mesh, spin-polarised) to 8.7 min (6×6×6 k-mesh, spin-polarised) on 16 vCPUs (AMD EPYC), summing to 21 min.", "r²SCAN relaxation in a fixed cell, 7 runs (72 atoms, 3×3×3 k-mesh): from 42 s (4 steps) to 3.0 min (spin-polarised, 6 steps) on 16 vCPUs (AMD EPYC), summing to 11 min.", "Together these used 8.6 vCPU-hours.", "Its runs, timed or not, include those on the perfect crystal, but not any shared ones behind its elements' energies and its competing phases."]}}